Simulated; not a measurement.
{"formula": "NaNiO2", "space_group": "C2/m", "property": "relaxed structure and ground state", "method": {"name": "rVV10", "program": "VASP 6.6.1", "in_general": "The crystal is relaxed with density functional theory in VASP, a plane-wave PAW code, using rVV10, a nonlocal van der Waals functional, with spin. DFT starts from a learned potential's guess (PET-MAD or PET-OMat) where that lies near the starting structure, and from the starting structure too where the guess goes far. A few collinear magnetic orders are tried wherever a moment survives, and the relaxation keeps the starting symmetry unless such an order lowers it. All this is at 0 K, for perfectly ordered crystals, without zero-point energy, spin–orbit coupling or a Hubbard U. VASP gives the energies, forces and stresses, and our own optimiser moves the atoms and the cell, with the stress corrected for the finite cutoff.", "caveats": ["This functional's exchange is a GGA's, which makes a magnetic insulator's gap far too narrow, or closes it. In our test rev-vdW-DF2 gave NiCl₂ 1.0 eV, where HSE06 gave 4.2.", "The ground state's runs didn't search the filling of the open d or f shell, so a state of lower energy, perhaps with a gap, may have been missed."]}, "notes": ["This functional's exchange is a GGA's, which makes a magnetic insulator's gap far too narrow, or closes it. In our test rev-vdW-DF2 gave NiCl₂ 1.0 eV, where HSE06 gave 4.2."], "caution": "Some of these results are doubtful; see the notes after them.", "structure": {"cell": {"a": 5.462, "b": 2.88, "c": 5.585, "beta": 111.26}, "sites": [["Na", "2a", 0, 0, 0], ["Ni", "2d", 0, 0.5, 0.5], ["O", "4i", 0.2136, 0, 0.6981]], "relaxed_in": "rVV10", "starting_structure": "a measured one from the Crystallography Open Database", "before_relaxation": {"space_group": "C2/m", "cell": {"a": 5.33, "b": 2.86, "c": 5.59, "beta": 110.5}, "sites": [["Na", "2a", 0, 0, 0], ["Ni", "2d", 0, 0.5, 0.5], ["O", "4i", 0.222, 0, 0.705]]}}, "values": {"volume_Å3_per_atom": 10.23, "density_g_per_cm3": 4.61, "formation_energy_eV_per_atom": -1.324, "band_gap_eV": 0.0, "magnetic_order": "ferromagnetic", "net_spin_moment_μB_per_formula_unit": 1.0, "largest_atomic_spin_moment_μB": 0.72}, "measured": ["Measured at an unlisted temperature: a = 5.330 Å, b = 2.860 Å, c = 5.590 Å and β = 110.50° (Dyer et al., Journal of the American Chemical Society 76, 1499, 1954; COD 4124638). The relaxed volume is 2.6% larger. In the measured cell, the relaxed fractional coordinates put every atom within 0.05 Å of its measured place."], "notes_on_the_results": {"notes": ["Relaxed NaNiO₂: space group C2/m, 4 atoms in the primitive cell, 10.23 Å³ per atom, 4.61 g/cm³", "Neighbours: Na has 6 O (4 at 2.33 and 2 at 2.37 Å) [NaO₆ octahedron, angles 76 to 104°]. Ni has 6 O (4 at 1.93 and 2 at 2.22 Å) [NiO₆ octahedron, uneven bonds, angles 83 to 97°]. O has 3 Ni (2 at 1.93 and 1 at 2.22 Å, the nearest two 97° apart) and 3 Na (2 at 2.33 and 1 at 2.37 Å). The shortest Na–Na distance is 2.88 Å, Ni–Ni 2.88 Å and Na–Ni 3.12 Å.", "Formation energy: −1.324 eV per atom, from bcc Na (space group Im-3m), ferromagnetic fcc Ni (space group Fm-3m) and O₂ molecules.", "Magnetism: undecided, since the lowest states are too close to rank with confidence. One has opposed spins and no net moment, and the results here are for another, which is ferromagnetic, with a net moment of 1.00 μB per formula unit (μ₀M = 0.285 T). The moments within atomic spheres, whose radii are about 0.4 of each atom's shortest bond and so grow with it, are Ni 0.72, O 0.11 μB.", "No state is clearly lower than this one, of those found from 12 collinear starts. On the structure relaxed from parallel spins, rougher runs with fewer k-points give the states these energies in meV per Ni, by the share of Ni–Ni pairs that are opposed: none at 2.88 Å, none at 3.09 Å and 2/3 at 5.45 Å, −0.8; none at 2.88 Å, half at 3.09 Å and 2/3 at 5.45 Å, −0.8; none at 2.88 Å, none at 3.09 Å and 1/3 at 5.45 Å, −0.4; parallel, 0; all at 2.88 Å, half at 3.09 Å and 1/3 at 5.45 Å, +2.8. With the full k-points, and relaxed only where that promised a gain, the best other state lies 1.2 meV per Ni lower. That is within these runs' error, and here parallel spins are shown. The list leaves out further states, from +1.6 up.", "Band gap (rVV10): none, as the valence and conduction bands overlap, by at least 0.07 eV. The density of states at the Fermi level, averaged over about 0.1 eV, is 0.05 per eV per atom. Its spin polarisation is 100%, in favour of the majority spin. It is a half-metal: the minority spin has a gap of 0.82 eV, with the Fermi level 0.57 eV above the gap's lower edge."]}, "run_times": {"this_calculation": ["VASP, rVV10 single point, 16 runs: from 23 s (4 atoms, 375 k-points, light settings) to 8.6 min (8 atoms, 1,600 k-points, spin-polarised) on 16 vCPUs, summing to 22 min.", "VASP, rVV10 single point, 6 runs (16 atoms, spin-polarised): from 96 s (108 k-points, light settings) to 12 min (800 k-points) on 32 vCPUs (AMD EPYC), summing to 22 min.", "The learned potential PET-OMat, finite-difference Hessian to precondition DFT's relaxation, 4 runs: from 7 s to 10 s (both of those: 4 atoms) on 4 vCPUs (AMD EPYC), summing to 35 s.", "VASP, rVV10 relaxation, 4 runs (4 atoms, spin-polarised): from 1.7 min (240 k-points, 4 steps) to 13 min (2,800 k-points, 3 steps) on 16 vCPUs, summing to 29 min.", "VASP, rVV10 relaxation (16 atoms, 800 k-points, spin-polarised, 3 steps): 25 min on 32 vCPUs (Intel Xeon).", "VASP, rVV10 single point with band energies (4 atoms, 3,200 k-points, bands at 3,421 k-points, spin-polarised): 13 min on 16 vCPUs (AMD EPYC).", "Together these used 42 vCPU-hours."]}}